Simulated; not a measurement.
{"formula": "CaIrZnAl", "space_group": "C2/m", "property": "optical response and colour of a metal", "method": {"name": "r²SCAN", "program": "dft", "known_error": "In our tests on 21 metals, its reflectance near 633 nm missed the measured one by 4 percentage points in the median, but by 19 to 28 in copper, TiN and AuAl₂, and in an earlier test by 38 in VN."}, "notes": ["The spectrum is that of independent particles, without local fields or spin–orbit coupling. The free electrons' damping isn't calculated, but taken as 0.1 eV. The transitions between bands are smeared by 0.1 eV, and their lifetimes, which would smooth peaks and dips, are left out.", "A reflectance is a flat surface's at normal incidence, and the colour is that of its mirror reflection in daylight. They and ε are means over polarisations. The film is free-standing and has that mean ε, and the sunlight is AM1.5G. The sphere is far smaller than the wavelength, and a value for a range is a mean over photon energy.", "The lowest plasmon is taken as the first energy at which ε₁ rises through zero with an ε₂ under 2, or under 5 if that zero is sharp. The strongest peak of energy loss can lie far higher. Over 8 eV ε₁ often grazes zero, so the plasmon can be many eV wide, and another zero could have counted. Its energy hasn't been tested against measurement."], "structure": {"cell": {"a": 10.578, "b": 4.073, "c": 7.284, "beta": 90.26}, "sites": [["Ca", "4i", 0.0562, 0, 0.247], ["Ir", "4i", 0.2221, 0, 0.7422], ["Zn", "4i", 0.3346, 0, 0.0559], ["Al", "4i", 0.3318, 0, 0.4382]], "relaxed_in": "r²SCAN", "starting_structure": "a calculated one from the Open Quantum Materials Database"}, "values": {"unscreened_plasma_energy_of_free_electrons_eV": 4.05, "least_unscreened_plasma_energy_over_polarisations_eV": 2.11, "polarisation_of_plasmon_and_onset": "in the direction in which the crystal conducts best", "lowest_plasmon_eV": 14.29, "interband_onset_eV": null, "reflectance_percent": {"450 nm": 53, "550 nm": 53, "633 nm": 53, "650 nm": 54}, "permittivity_at_633_nm": {"ε1": -3.1, "ε2": 15}, "interband_ε2": {"0.5 eV": 68, "0.75 eV": 49, "1 eV": 29, "1.25 eV": 23, "1.5 eV": 20, "2 eV": 15, "3 eV": 9.9, "5 eV": 4.1}, "plasmonic_quality_−ε1/ε2_at_633_nm": 0.21, "colour_CIELAB": {"L*": 78, "a*": 0, "b*": 1, "C*": 1}, "sunlight_absorbed_by_an_opaque_piece_percent": 40, "daylight_through_a_10_nm_film_percent": 29, "width_of_hyperbolic_range_eV": 0.0, "absorption_of_a_small_sphere_in_water_um2_per_um3": {"400 to 700 nm": 19, "700 to 1350 nm": 6.1}, "mean_interband_ε2_from_800_to_2500_nm": 35}, "ground_state": {"method": "r²SCAN", "program": "dft", "energy_above_hull_meV_per_atom": 72, "magnetic_order": "none"}, "notes_on_the_results": {"notes": ["The free electrons' plasma energy is 4.05 eV (5.0 along b, 4.4 along c and 2.1 along a). The plasmon is given for light polarised in the direction in which the crystal conducts best. That polarisation's ε₁ first rises through zero at 7.45 eV, but with an ε₂ of 3.1 that is too damped to count as a plasmon. With such a loss a zero counts only if its width is under a fifth of its energy, and this one's width is 2.24 eV. The lowest zero that is sharp, or has little loss, is the plasmon at 14.29 eV.", "For light polarised in the direction in which the crystal conducts best, the ε₂ of the transitions between bands is already over 1 at 0.3 eV, the lowest energy that is looked at, so no onset is given. A clear window, in which it stays under 1 just above the plasmon, is looked for only where the plasmon lies under 5 eV.", "At 633 nm, by axis, ε is −7.7 + 15i nearly perpendicular to the ab plane, −2.2 + 20i along b and 0.46 + 11i at 7° from a. Depending on the polarisation, the reflectance runs from 44 to 60%, a contrast of 16 points.", "Between 0.5 and 5 eV, a small sphere of it in water absorbs with its most prominent peak at 4.63 eV, where its cross-section for each volume is 101 μm² per μm³ and ε is −2.1 + 3.3i for the polarisation that absorbs most. The sphere's plasmon needs ε₁ near −3.5 and a small ε₂.", "From 4.80 eV to 7.96 eV, ε₁ is negative for one polarisation and positive for another, and that is the widest of several such stretches. But to count as hyperbolic it has to be larger in size than ε₂ in both, and no such range is 0.05 eV wide. Within that stretch it comes nearest at 5.00 eV, where ε is −1.7 + 4.1i along c and 1.0 + 4.5i along a."]}, "run_times": {"this_property": ["r²SCAN single point with independent-particle optics (8 atoms, 384 k-points, 110 bands, k·p interpolation between the k-points): 2.1 min on 4 vCPUs (AMD EPYC)."]}}